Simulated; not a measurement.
{"formula": "CaSO4", "space_group": "Cmcm", "property": "surface energy and band edges", "of": {"face": "(1 0 0)", "termination": "O, with CaSO2 at 1.19 Å beneath it as cut"}, "method": {"name": "r²SCAN on a slab, with HSE06 for the band edges that are marked so", "program": "dft", "known_error": "In our tests on ten faces, ionisation energies were on average 0.4 eV off in HSE06 and 0.8 in r²SCAN, and up to 1.1 and 1.7 too low (MgO), and seven faces' affinities 0.3 and 0.4 eV off on average, and up to 0.9 and 1.2; the surface energy is untested."}, "notes": ["The band edges are the crystal's own, and leave out the face's states in the gap.", "The cut breaks 9.2 Ca–O (2.46 Å) bonds per nm², for the two new faces together.", "The slab is bare and stoichiometric. A learned potential (PET-OMat) chose its cut and starting positions, from which r²SCAN relaxed it, with its middle held. A reconstruction may have been missed.", "The remaining notes are on the crystal's structure and ground state.", "The gap in r²SCAN is typically 20 to 30% too narrow, by our tests."], "caution": "Some of these results are doubtful; see the notes after them.", "values": {"surface_energy_J_per_m2": 0.35, "ionisation_energy_eV": 7.98, "electron_affinity_eV": 1.06, "ionisation_energy_hse06_eV": 8.86, "electron_affinity_hse06_eV": 0.76, "gap_at_face_eV": 6.49, "filled_surface_states_above_valence_top_eV": 0.21, "empty_surface_states_below_conduction_bottom_eV": 0.21, "tensile_surface_stress_averaged_over_directions_N_per_m": 0.7, "outer_atoms_move_out_from_slab_middle_A": {"O": -0.04}}, "structure": {"cell": {"a": 7.005, "b": 6.203, "c": 7.011}, "sites": [["Ca", "4c", 0, 0.1495, 0.25], ["S", "4c", 0, 0.6531, 0.25], ["O", "8f", 0, 0.2036, 0.5813], ["O", "8g", 0.1702, 0.512, 0.25]], "relaxed_in": "r²SCAN", "starting_structure": "a measured one from the Crystallography Open Database", "slab": {"atoms": 60, "thickness_A": 17.5, "surface_cell": {"a": 6.2, "b": 7.01, "gamma": 90.0}}}, "ground_state": {"method": "r²SCAN", "program": "dft", "energy_above_hull_meV_per_atom": 0, "magnetic_order": "none"}, "notes_on_the_results": {"notes": ["The lowest of the face's empty states lies only 1.27 eV under the vacuum level, and so may reach well outside the face.", "The gap is wider than any in our tests, so the band edges may be off by more than in those."]}, "run_times": {"this_property": ["The learned potential PET-OMat, first guess at the structure, which DFT may not use (12 atoms): 15 s on 4 vCPUs (Intel Xeon).", "The learned potential PET-OMat, screening and relaxations of candidate slabs, 3 runs (at most 128 atoms): from 55 s (1 face) to 5.3 min (14 faces) on 16 vCPUs (AMD EPYC), summing to 9.1 min.", "r²SCAN relaxation in a fixed cell, 6 runs (cell with vacuum): from 11 s (24 atoms, 16 k-points, 6 steps) to 22 s (72 atoms, 9 k-points, 5 steps) on 16 vCPUs (AMD EPYC), summing to 95 s.", "r²SCAN single point, 9 runs: from 7 s (12 atoms, 84 k-points) to 32 s (36 atoms, 12 k-points, cell with vacuum) on 4 vCPUs (AMD EPYC), summing to 2.7 min.", "r²SCAN single point, 3 runs (cell with vacuum): from 9 s (36 atoms, 25 k-points) to 15 s (72 atoms, 9 k-points) on 16 vCPUs (AMD EPYC), summing to 39 s.", "r²SCAN single point with band energies, 3 runs (cell with vacuum): from 21 s (36 atoms, 25 k-points, bands at 24 k-points) to 44 s (72 atoms, 9 k-points, bands at 16 k-points) on 16 vCPUs (AMD EPYC), summing to 99 s.", "r²SCAN single point with band energies, 2 runs (12 atoms, bands at 1 k-point): 5 s (32 k-points) and 5 s (63 k-points) on 4 vCPUs (AMD EPYC).", "HSE06 single point, 4 runs: from 6 s (12 atoms, 32 k-points) to 35 s (48 atoms, 4 k-points, cell with vacuum) on 16 vCPUs (AMD EPYC), summing to 73 s.", "Together these used 4.0 vCPU-hours.", "These runs were for 3 cuts of its faces together."]}}